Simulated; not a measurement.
{"formula": "CsOsTeO6", "space_group": "Imma", "property": "magnetic ground state among collinear orders", "method": {"name": "r²SCAN", "program": "dft", "known_error": "On insulators without a U in our tests, it told rightly whether a magnet has a net moment or is an antiferromagnet in 124 of 135, missed measured ordered moments by 0.4 μB on average, and gave an order to 9 of 22 that really have none. Its competing phases and elements may have used any of our builds. Put on one zero, their energies agreed within 0.13 meV per atom in nine of ten, but about one magnetic run in fifty ended in another state."}, "notes": ["The moments are spins alone, and a site's is that within a sphere whose radius is about 0.4 of its atom's shortest bond. That holds only a third to three quarters of a 4d or 5d ion's spin.", "A label such as O3 counts that element's sites, in the structure's order.", "The values with spin–orbit coupling rest on a further run, with no atom moved and the spins started along c. All the others leave it out.", "With spin–orbit coupling a gap in r²SCAN is usually too narrow, so it needn't be nearer the real one than the gap without.", "The magnetic orders were compared without spin–orbit coupling, which is strong on Os, and can change which is lowest."], "caution": "Some of these results are doubtful; see the notes after them.", "values": {"magnetic_order": "antiferromagnetic", "kind_of_order_is_decided_in_this_method": true, "net_moment_μB_per_formula_unit": 0.0, "site_moments_μB": {"Os": [1.12, -1.12], "O3": [0.07, -0.07]}, "with_spin_orbit": {"sizes_of_spin_moments_μB": {"Os": 1.07}}, "without_it_on_the_same_k_points": {"sizes_of_spin_moments_μB": {"Os": 1.12}}, "list_of_orders": [{"order": "the ground state's order (spins opposed in all of the Os–Os pairs at 3.60 Å and none at 6.25 Å)", "energy_meV_per_magnetic_atom": -204}, {"order": "spins opposed in all of the Os–Os pairs at 3.60 Å and all at 6.25 Å", "energy_meV_per_magnetic_atom": -201}, {"order": "spins opposed in half of the Os–Os pairs at 3.60 Å and half at 6.25 Å", "energy_meV_per_magnetic_atom": -116}, {"order": "spins opposed in none of the Os–Os pairs at 3.60 Å and all at 6.25 Å", "energy_meV_per_magnetic_atom": -6.1}, {"order": "parallel spins", "energy_meV_per_magnetic_atom": 0}]}, "structure": {"cell": {"a": 7.208, "b": 7.234, "c": 10.198}, "sites": [["Cs", "4e", 0, 0.25, 0.619], ["Os", "4c", 0.25, 0.25, 0.25], ["Te", "4a", 0, 0, 0], ["O", "4e", 0, 0.25, 0.3052], ["O", "4e", 0, 0.25, 0.9282], ["O", "16j", 0.1957, 0.0546, 0.1216]], "relaxed_in": "r²SCAN", "starting_structure": "a calculated one from the Alexandria database"}, "ground_state": {"method": "r²SCAN", "program": "dft", "energy_above_hull_meV_per_atom": 0}, "notes_on_the_results": {"notes": ["By their coarse meshes of k-points, the list's energies can be several meV off.", "Spins are opposed in all of the Os–Os pairs at 3.60 Å. The spins form alternating (100) layers, 3.6 Å apart. The pairs that O bridges at over 140° are Os–O–Os at 3.60 Å (145°), all opposed.", "This is the lowest state found from 16 collinear starts. The list's distances and energies, per Os, are from rougher runs with fewer k-points, on one structure close to the final one. With the two compared states relaxed and with the full k-points, this state lies 156 meV per Os below parallel spins. The list leaves out further states, from −1.9 up. In the list, the states at −6.1 and 0 are metals.", "The ground state's band edges weren't searched for again with spin–orbit coupling, so its gap with that may be too wide.", "Without a U, the gap in r²SCAN of a compound with moments on an open d shell can be several times too narrow."]}}